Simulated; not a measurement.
{"formula": "La2Pd3AuSn4", "space_group": "P-4m2", "property": "relaxed structure and formation energy", "method": {"name": "r²SCAN", "program": "dft", "known_error": "On alloys and other crystals with few anions or none in our tests, it missed measured formation enthalpies by 0.05 eV per atom and volumes by 1.5% on average. Its competing phases and elements may have used any of our builds. Put on one zero, their energies agreed within 0.13 meV per atom in nine of ten, but about one magnetic run in fifty ended in another state."}, "notes": ["A learned potential took the relaxation's first steps, and DFT finished it. No distortion of lower symmetry was looked for, except any that an order of spins or orbitals brings, so the crystal may be unstable against one.", "The values with spin–orbit coupling rest on a further run, with no atom moved. All the others leave it out.", "The hull is built from a list of measured and predicted phases of these elements, in the same method. Most of those were relaxed by a learned potential and then loosely by DFT, which in a few left the potential's cell as it was.", "In our tests the cohesive energies of 22 transition metals missed by 0.4 eV per atom on average, and a compound carries its elements' errors in proportion.", "The states at the Fermi level are averaged over about 0.1 eV.", "A label such as Pd1 counts that element's sites, in the structure's order.", "The formation energy is relative to double hcp La, fcc Pd (ferromagnetic in r²SCAN, unlike the real metal; the moments lower that metal by about 10 meV per Pd atom), fcc Au and grey Sn.", "Our list of phases has no other structure of this formula, so none was compared.", "r²SCAN puts grey tin, the reference for Sn, about 0.1 eV per atom too far below white tin, the metal (against the real difference in Mehl et al., arXiv:2010.07168). So a metal's formation energy can be about 0.1 eV too high for each Sn atom, as our fit to measured intermetallics also finds, with a wide scatter. That changes its energy above the hull only where elemental Sn is a competing phase."], "structure": {"cell": {"a": 4.611, "c": 10.844}, "sites": [["La", "2g", 0, 0.5, 0.2441], ["Pd", "1a", 0, 0, 0], ["Pd", "2g", 0, 0.5, 0.6263], ["Au", "1b", 0.5, 0.5, 0], ["Sn", "1c", 0.5, 0.5, 0.5], ["Sn", "1d", 0, 0, 0.5], ["Sn", "2g", 0, 0.5, 0.8669]], "relaxed_in": "r²SCAN", "before_relaxation": {"source": "a calculated one from the Alexandria database", "space_group": "P-4m2", "cell": {"a": 4.649, "c": 10.854}, "sites": [["La", "2g", 0, 0.5, 0.2435], ["Pd", "1a", 0, 0, 0], ["Pd", "2g", 0, 0.5, 0.6257], ["Au", "1b", 0.5, 0.5, 0], ["Sn", "1c", 0.5, 0.5, 0.5], ["Sn", "1d", 0, 0, 0.5], ["Sn", "2g", 0, 0.5, 0.8659]]}}, "values": {"formation_energy_eV_per_atom": -0.827, "energy_above_hull_meV_per_atom": 0, "cohesive_energy_eV_per_atom": 4.49, "band_gap_eV": 0.0, "states_at_fermi_level_per_eV_per_atom": 0.45, "unenhanced_sommerfeld_coefficient_mJ_per_K2_per_mol_of_atoms": 1.05, "density_g_per_cm3": 9.14, "volume_Å3_per_atom": 23.06, "magnetic_order": "none", "formation_energy_with_spin_orbit_eV_per_atom": -0.828, "band_gap_with_spin_orbit_eV": 0.0, "states_at_fermi_level_with_spin_orbit_per_eV_per_atom": 0.45, "dimensions_of_bonding": 3, "is_polar": false, "nearest_neighbours_Å": {"Pd–Sn": 2.61, "Au–Sn": 2.72, "La–Sn": 3.48}, "neighbours": {"La": "8 Sn (4 at 3.48 and 4 at 3.61 Å), 6 Pd (2 at 3.51 and 4 at 3.55 Å) and 2 Au at 3.51 Å [1 more Sn at 4.09 Å]", "Pd1": "4 Sn at 2.72 Å, 4 Au at 3.26 Å and 4 La at 3.51 Å", "Pd2": "5 Sn (1 at 2.61 and 4 at 2.68 Å) and 4 La at 3.55 Å", "Au": "4 Sn at 2.72 Å, 4 Pd at 3.26 Å and 4 La at 3.51 Å", "Sn1 and Sn2": "4 Pd at 2.68 Å, 4 Sn at 3.26 Å and 4 La at 3.61 Å [distorted cuboctahedron]", "Sn3": "3 Pd (1 at 2.61 and 2 at 2.72 Å), 2 Au at 2.72 Å and 4 La at 3.48 Å [1 more La at 4.09 Å]"}, "lowest_mixture_of_other_formulas": [{"formula": "LaPd2Sn2", "space_group": "P4/nmm", "share_of_atoms": 0.5, "formation_energy_eV_per_atom": -0.861, "structure_is_by_analogy": true}, {"formula": "LaPdAuSn2", "space_group": "P2_1/m", "share_of_atoms": 0.5, "formation_energy_eV_per_atom": -0.792, "structure_is_from": "OQMD"}], "energy_above_that_mixture_meV_per_atom": 0}, "notes_on_the_results": {"notes": ["The relaxed crystal is itself among the listed phases, one from Alexandria.", "No lower state came from starting with parallel or opposed spins."]}, "run_times": {"relaxation_and_ground_state": ["The learned potential PET-MAD, first guess at the structure, which DFT may not use (10 atoms): 17 s on 4 vCPUs (AMD EPYC).", "r²SCAN single point, 7 runs (10 atoms): from 13 s (144 k-points, light settings) to 48 s (144 k-points, spin-polarised, light settings) on 4 vCPUs (AMD EPYC), summing to 2.9 min.", "r²SCAN single point, 4 runs (20 atoms, 72 k-points, spin-polarised, light settings): 18 to 27 s each on 16 vCPUs (AMD EPYC), summing to 91 s.", "r²SCAN relaxation (10 atoms, 192 k-points, 5 steps): 10 s on 16 vCPUs (AMD EPYC).", "r²SCAN single point with band energies (10 atoms, 196 k-points, bands at 111 k-points): 13 s on 16 vCPUs (AMD EPYC).", "r²SCAN single point with density of states (10 atoms, 147 k-points, 1,176-point k-mesh for the density of states): 14 s on 16 vCPUs (AMD EPYC).", "r²SCAN+SOC single point with density of states (10 atoms, 147 k-points, 1,176-point k-mesh for the density of states): 47 s on 16 vCPUs (AMD EPYC).", "Together these used 59 vCPU-minutes."]}}